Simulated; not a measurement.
{"formula": "CoFe2Se4", "space_group": "Cm", "property": "relaxed structure and formation energy", "method": {"name": "r²SCAN", "program": "dft", "known_error": "On magnetic metals in our tests, it missed measured formation enthalpies by 0.08 eV per atom and volumes by 2% on average. Its competing phases and elements may have used any of our builds. Put on one zero, their energies agreed within 0.13 meV per atom in nine of ten, but about one magnetic run in fifty ended in another state."}, "notes": ["A learned potential took the relaxation's first steps, and DFT finished it. No distortion of lower symmetry was looked for, except any that an order of spins or orbitals brings, so the crystal may be unstable against one.", "The hull is built from a list of measured and predicted phases of these elements, in the same method. Most of those were relaxed by a learned potential and then loosely by DFT, which in a few left the potential's cell as it was.", "In our tests the cohesive energies of 22 transition metals missed by 0.4 eV per atom on average, and a compound carries its elements' errors in proportion.", "The states at the Fermi level are averaged over about 0.1 eV.", "A label such as Fe1 counts that element's sites, in the structure's order.", "Without a U, r²SCAN can turn an insulating sulfide or selenide with moments into a metal, as r²SCAN did GaV₄S₈ in our tests, though most such metals had no gap in HSE06 either.", "r²SCAN can give a metal moments that are too large, or that the real one lacks, and can choose the wrong order."], "values": {"formation_energy_eV_per_atom": -0.306, "energy_above_hull_meV_per_atom": 91, "cohesive_energy_eV_per_atom": 3.76, "band_gap_eV": 0.0, "states_at_fermi_level_per_eV_per_atom": 0.38, "unenhanced_sommerfeld_coefficient_mJ_per_K2_per_mol_of_atoms": 0.89, "density_g_per_cm3": 6.43, "volume_Å3_per_atom": 17.95, "magnetic_order": "ferrimagnetic", "kind_of_order_is_decided_in_this_method": true, "net_moment_μB_per_formula_unit": 1.04, "dimensions_of_bonding": 3, "is_polar": true, "nearest_neighbours_Å": {"Fe–Se": 2.4, "Co–Se": 2.42}, "neighbours": {"Co": "6 Se (3 at 2.42, 1 at 2.54 and 2 at 2.56 Å) [CoSe₆ octahedron, angles 80 to 101°]", "Fe1 and Fe2": "6 Se at 2.40 to 2.67 Å [FeSe₆ octahedron, uneven bonds, angles 77 to 101°]", "Se1": "1 Co at 2.42 Å and 3 Fe (2 at 2.44 and 1 at 2.46 Å)", "Se2": "2 Fe at 2.40 and 2.53 Å and 2 Co at 2.42 Å", "Se3": "3 Fe (2 at 2.55 and 1 at 2.67 Å) and 2 Co at 2.56 Å", "Se4": "1 Co at 2.54 Å and 4 Fe (2 at 2.58 and 2 at 2.62 Å)"}, "shortest_distances_of_other_pairs_Å": {"Co–Fe": 3.0, "Fe–Fe": 3.0, "Co–Co": 3.55}, "lowest_mixture_of_other_formulas": [{"formula": "Fe4Se5", "space_group": "P4/n", "share_of_atoms": 0.643, "formation_energy_eV_per_atom": -0.429, "structure_is_from": "our own calculations"}, {"formula": "Co3Se4", "space_group": "Fd-3m", "share_of_atoms": 0.25, "formation_energy_eV_per_atom": -0.339, "structure_is_from": "the Materials Project"}, {"formula": "CoSe2", "space_group": "Pnnm", "share_of_atoms": 0.107, "formation_energy_eV_per_atom": -0.335, "structure_is_from": "the Materials Project"}], "energy_above_that_mixture_meV_per_atom": 91}, "structure": {"cell": {"a": 12.891, "b": 3.554, "c": 6.132, "beta": 116.54}, "sites": [["Co", "2a", 0, 0, 0], ["Fe", "2a", 0.2583, 0, 0.2977], ["Fe", "2a", 0.5161, 0, 0.6043], ["Se", "2a", 0.1447, 0, 0.851], ["Se", "2a", 0.3739, 0, 0.7561], ["Se", "2a", 0.6198, 0, 0.3131], ["Se", "2a", 0.8973, 0, 0.2706]], "relaxed_in": "r²SCAN", "before_relaxation": {"source": "a calculated one from the Alexandria database", "space_group": "Cm", "cell": {"a": 12.079, "b": 3.527, "c": 6.159, "beta": 118.99}, "sites": [["Co", "2a", 0, 0, 0], ["Fe", "2a", 0.2607, 0, 0.2841], ["Fe", "2a", 0.5211, 0, 0.5712], ["Se", "2a", 0.1418, 0, 0.8343], ["Se", "2a", 0.381, 0, 0.7399], ["Se", "2a", 0.6259, 0, 0.3132], ["Se", "2a", 0.8991, 0, 0.2623]]}}, "notes_on_the_results": {"notes": ["Through its 6 Se, Co shares a face with 1 Fe, edges with 2 Co and 4 Fe, and corners with 6 Fe. Through its 6 Se, Fe1 shares faces with 1 Co and 1 Fe, edges with 2 Fe, and corners with 6 Co and 6 Fe (Fe–Se–Fe 126 to 127°). Through its 6 Se, Fe2 shares a face with 1 Fe, edges with 4 Co and 2 Fe, and corners with 6 Fe (Fe–Se–Fe 126 to 127°).", "The formation energy is relative to ferromagnetic fcc Co (lower in r²SCAN than its usual form), ferromagnetic bcc Fe and trigonal Se.", "Another structure of this formula, one from the Materials Project in space group C2/m, lies 13 meV per atom above the crystal."]}, "run_times": {"relaxation_and_ground_state": ["The learned potential PET-OMat, first guess at the structure, which DFT may not use (7 atoms): 10 s on 4 vCPUs (AMD EPYC).", "r²SCAN single point, 3 runs (7 atoms): from 31 s (96 k-points, spin-polarised) to 48 s (80 k-points, spin-polarised) on 4 vCPUs (Intel Xeon), summing to 1.9 min.", "r²SCAN single point, 48 runs (spin-polarised): from 12 s (7 atoms, 384 k-points, light settings) to 5.9 min (14 atoms, 240 k-points, light settings) on 16 vCPUs, summing to 40 min.", "r²SCAN relaxation, 6 runs (spin-polarised): from 36 s (7 atoms, 324 k-points, 7 steps) to 4.6 min (14 atoms, 225 k-points, 8 steps) on 16 vCPUs (Intel Xeon), summing to 11 min.", "r²SCAN single point (7 atoms, 480 k-points, spin-polarised, light settings): 66 s on 16 vCPUs (Intel Xeon).", "r²SCAN single point with band energies (7 atoms, 768 k-points, bands at 483 k-points, spin-polarised): 1.7 min on 16 vCPUs (Intel Xeon).", "Together these used 14 vCPU-hours."]}}